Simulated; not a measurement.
{"formula": "TiAuAl", "space_group": "P6_3/mmc", "property": "electron–phonon coupling and superconductivity", "method": {"name": "An attempt at harmonic phonons and their coupling to the electrons by linear response in r²SCAN, without spin–orbit coupling, and then at the isotropic Eliashberg equations, with an assumed μ* of 0.13, the conventional value (arXiv:cond-mat/9604124), which we take at the phonons' root mean square energy", "program": "dft", "known_error": "In our tests on 39 superconductors it gave 0.3 to 5.5 times the measured transition temperature, and typically 1.3 times, on 20 its λ was typically 1.5 times the value inferred from experiment, and a few metals that hardly superconduct, or don't, got transitions of up to 12 K."}, "notes": ["The remaining notes are on the crystal's structure and ground state.", "r²SCAN can give a metal moments that are too large, or that the real one lacks, and can choose the wrong order."], "caution": "Some of these results are doubtful; see the notes after them.", "structure": {"cell": {"a": 4.406, "c": 5.844}, "sites": [["Ti", "2a", 0, 0, 0], ["Au", "2c", "1/3", "2/3", 0.25], ["Al", "2d", "1/3", "2/3", 0.75]], "relaxed_in": "r²SCAN", "starting_structure": "a calculated one from the Materials Project"}, "values": {"electron_phonon_coupling_lambda": null, "superconducting_temperature_K": null}, "ground_state": {"method": "r²SCAN", "program": "dft", "energy_above_hull_meV_per_atom": 0, "magnetic_order": "antiferromagnetic"}, "notes_on_the_results": {"notes": ["No value is given. The ground state has moments, which a run in PBEsol didn't keep, and this calculation is of the crystal without them.", "The run's numbers follow all the same. They may be far off.", "The DFT code relaxed the crystal again in r²SCAN, where its volume is 1.0% smaller. Linear response gave its harmonic phonons and their coupling to the electrons, on a mesh that stands for a supercell 12 Å wide. The electrons' smearing of 0.4 eV, with which the phonons were calculated, can hide a weak charge-density wave. For the sums over the Fermi surface, the phonons and their coupling were interpolated onto a much denser mesh.", "Coupling: λ = 0.80, with 1.17 states per eV per atom at r²SCAN's Fermi level. The density of states is averaged over much less than 0.1 eV, and a mean over that range differs from it. The phonons that couple have a logarithmic mean of 13.6 meV and a root mean square of 18.9 meV, so λ⟨ω²⟩ = 287 meV². That product goes inversely as the mass of the atoms that move, so it weighs light atoms most, and compares the strength of scattering only between crystals of like masses. The highest phonon is 43.3 meV.", "Phonons under 13.4 meV give half of λ. By wavevector, the 37% of the zone that couples most strongly gives half. The three lowest of the 18 branches give 35%. By the atoms that move, Ti gives 0.27, Au gives 0.38 and Al gives 0.16.", "Transition: the isotropic Eliashberg equations give 5.5 K with an assumed repulsion of μ* = 0.13 at the phonons' root mean square energy, 7.1 K with 0.10 and 4.1 K with 0.16. McMillan's formula gives 6.0 K, and Allen and Dynes's 6.3 K.", "The anisotropic equations, which let the gap vary over the Fermi surface as it can in a clean crystal, and follow the density of states away from the Fermi level, give 5.8 K. At a quarter of that temperature, the middle 90% of the states at the Fermi level have gaps of 0.69 to 1.11 meV, a spread of 48% of their mean.", "The coupling makes the electrons 1 + λ = 1.80 times as heavy, and with that their heat capacity over the temperature is γ = 14.93 mJ/(mol K²) per formula unit. The bands alone give a plasma energy of E = 4.1 eV and a Fermi speed of v = 0.30 × 10⁶ m/s, in the mean over directions. Without defects, the London penetration depth is then ħc√(1 + λ)/E = 65 nm. Mitrović's fit gives a superconducting gap of Δ = 0.866 meV for the isotropic transition, and so a coherence length of ħv/(πΔ(1 + λ)) = 39.9 nm.", "With an eighth of the points on the mesh for the Fermi surface, λ comes out 14% higher, and the transition 2.0 K higher. That is usually mostly the coarser mesh's own error, and no error bar. The full mesh's density of states is within 3% of the converged one. The phonons' own mesh wasn't refined. At q = (0.5, 0, 0) and q = (0.5, 0, 0.5) in the reciprocal axes of the cell that is given, where a distortion would double the primitive cell, the phonons are merely interpolated, so an instability there could be missed.", "The Fermi level lies on a narrow peak, where the density of states is 47% above its mean over about 0.2 eV either way. The smeared phonons don't feel that peak, and scattering would wash it out, so λ may be too high. Spin fluctuations are left out, and if they are strong here they would lower the transition, or remove it. Spin–orbit coupling is left out, which may matter with Au.", "The remaining notes are on the crystal's structure and ground state.", "A non-collinear magnetic order, of which none was calculated, is likely to be lower."]}, "run_times": {"this_property": ["r²SCAN single point, 2 runs (6 atoms): 6 s (100 k-points) and 9 s (1,089 k-points) on 4 vCPUs (AMD EPYC).", "r²SCAN relaxation (6 atoms, 567 k-points, 6 steps): 12 s on 4 vCPUs (AMD EPYC).", "r²SCAN DFPT electron–phonon coupling with its ground state, Boltzmann resistivity and Eliashberg equations (6 atoms, 486 k-points, 18-point q-mesh, 9,216-point fine k- and q-mesh): 28 min on 16 vCPUs (AMD EPYC).", "Together these used 7.4 vCPU-hours."]}}